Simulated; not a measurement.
{"formula": "SnTe3", "space_group": "Cmcm", "property": "optical response and colour of a metal", "method": {"name": "r²SCAN+rVV10", "program": "dft", "known_error": "In our tests on 21 metals, its reflectance near 633 nm missed the measured one by 4 percentage points in the median, but by 19 to 28 in copper, TiN and AuAl₂, and in an earlier test by 38 in VN."}, "notes": ["The spectrum is that of independent particles, without local fields or spin–orbit coupling. The free electrons' damping isn't calculated, but taken as 0.1 eV. The transitions between bands are smeared by 0.1 eV, and their lifetimes, which would smooth peaks and dips, are left out.", "A reflectance is a flat surface's at normal incidence, and the colour is that of its mirror reflection in daylight. They and ε are means over polarisations. The film is free-standing and has that mean ε, and the sunlight is AM1.5G. The sphere is far smaller than the wavelength, and a value for a range is a mean over photon energy. The dip is the lowest clear local minimum from 390 to 750 nm, and its place is only rough.", "Local fields would change ε most for light polarised perpendicular to its layers.", "The lowest plasmon is taken as the first energy at which ε₁ rises through zero with an ε₂ under 2, or under 5 if that zero is sharp. The strongest peak of energy loss can lie far higher."], "caution": "The crystal's structure or ground state is in some doubt; see the notes after the results.", "structure": {"cell": {"a": 4.355, "b": 27.063, "c": 4.337}, "sites": [["Sn", "4c", 0, 0.1876, 0.25], ["Te", "4c", 0, 0.0713, 0.25], ["Te", "4c", 0, 0.3012, 0.25], ["Te", "4c", 0, 0.4355, 0.25]], "relaxed_in": "r²SCAN+rVV10", "starting_structure": "a calculated one from the Alexandria database"}, "values": {"unscreened_plasma_energy_of_free_electrons_eV": 5.65, "least_unscreened_plasma_energy_over_polarisations_eV": 2.15, "polarisation_of_plasmon_and_onset": "along a", "lowest_plasmon_eV": 5.59, "interband_onset_eV": null, "reflectance_percent": {"450 nm": 61, "550 nm": 64, "633 nm": 62, "650 nm": 62}, "permittivity_at_633_nm": {"ε1": -12, "ε2": 23}, "dip_in_reflectance": {"wavelength_nm": 680, "reflectance_percent": 61}, "interband_ε2": {"0.5 eV": 53, "0.75 eV": 33, "1 eV": 24, "1.25 eV": 23, "1.5 eV": 21, "2 eV": 21, "3 eV": 11, "5 eV": 2.8}, "plasmonic_quality_−ε1/ε2_at_633_nm": 0.55, "colour_CIELAB": {"L*": 84, "a*": 0, "b*": 1, "C*": 1}, "sunlight_absorbed_by_an_opaque_piece_percent": 32, "daylight_through_a_10_nm_film_percent": 25, "width_of_hyperbolic_range_eV": 0.0, "absorption_of_a_small_sphere_in_water_um2_per_um3": {"400 to 700 nm": 11, "700 to 1350 nm": 4.4}, "mean_interband_ε2_from_800_to_2500_nm": 28}, "ground_state": {"method": "r²SCAN+rVV10", "program": "dft", "energy_above_hull_meV_per_atom": 66, "magnetic_order": "none"}, "notes_on_the_results": {"notes": ["The free electrons' plasma energy is 5.65 eV (6.8 along a, 2.1 along b and 6.7 along c). The plasmon is given for light polarised along a, where the crystal conducts best. With the transitions between bands, the lowest plasmon lies at 5.59 eV, where that polarisation's ε₁ rises through zero and ε₂, with the free electrons' part, is 2.2. With such a loss a zero counts only if its width is under a fifth of its energy, and this one's width is 0.93 eV. By axis, the lowest plasmons are: 5.59 eV along a, none under 8 eV (a zero at 0.44 eV is too damped) along b and 5.56 eV along c.", "Up to 8 eV, the mean ε₂ of the transitions between bands has a local peak of 5.5 at 7.3 eV. For light polarised along a, the ε₂ of the transitions between bands is already over 1 at 0.3 eV, the lowest energy that is looked at, so no onset is given. A clear window, in which it stays under 1 just above the plasmon, is looked for only where the plasmon lies under 5 eV.", "At 633 nm, by axis, ε is −20 + 29i along a, 3.9 + 11i along b and −22 + 28i along c. Depending on the polarisation, it reflects 73% along a, 39% along b and 75% along c, a contrast of 36 points.", "The absorption of a small sphere of it in water has no strong, clear peak between 0.5 and 5 eV, but rises to 181 μm² per μm³ by 5 eV. The sphere's plasmon needs ε₁ near −3.5 and a small ε₂.", "From 1.49 eV to 3.52 eV, ε₁ is negative for one polarisation and positive for another, and that is the widest of several such stretches. But to count as hyperbolic it has to be larger in size than ε₂ in both, and no such range is 0.05 eV wide. Within that stretch it comes nearest at 2.88 eV, where ε is −14 + 11i along a, 9.6 + 11i along b and −14 + 10i along c.", "The remaining notes are on the crystal's structure and ground state.", "Another structure of this formula, one from Alexandria in space group P4/mmm, lies 5 meV per atom below the crystal."]}, "run_times": {"this_property": ["r²SCAN+rVV10 single point with independent-particle optics (8 atoms, 240 k-points, 133 bands, k·p interpolation between the k-points): 3.3 min on 4 vCPUs (AMD EPYC)."]}}